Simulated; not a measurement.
{"property": "hyperfine couplings of a paramagnetic defect, as ESR and ENDOR would see them", "host": "rock-salt MgO", "formula": "MgO", "defect": "Cr on a site of Mg", "symbol": "Cr_Mg", "charge": 2, "spin_S": "1", "method": "Every coupling is calculated by DFT, and not measured, in the plane-wave PAW program VASP 6.6.1 (a patched build), with the tensors as in Szász, Hornos, Marsman and Gali (Phys. Rev. B 88, 075202). Each is under its method's name: the screened hybrid HSE06; DD-PBE0, an unscreened hybrid with a share of 1/ε∞ = 0.333 of exact exchange (with ε∞ from r²SCAN in our DFT code); the meta-GGA r²SCAN; or the GGA PBEsol. With less exact exchange a trapped carrier tends to spread further. The cell has 160 sites, on r²SCAN's lattice from our DFT code, with the Γ point alone, a cutoff of 405 eV and the PAW files Cr_pv, Mg_pv and O. The starting structure and the spin came from an earlier search over sites, shapes and spins, in r²SCAN and HSE06 in our DFT code. HSE06 relaxed it at that spin, aiming at forces under 0.05 eV/Å. Each method was then made self-consistent at that one structure and spin, from HSE06's orbitals. The contact term includes VASP's perturbative term for the core's polarisation at Cr and O, which VASP finds with a GGA's potential in every method. It leaves out the frozen core's polarisation at Mg. No zero-field splitting is given, since this method can't give one for spins on heavier atoms or on separate anions. The calculation is scalar-relativistic, with no spin–orbit coupling, and so has no g shift and no orbital term. It has no vibrations either. Nuclear spins, moments and abundances are from EasySpin's table, after Stone (IAEA INDC(NDS)-0658 and 0650).", "lab_check": "For transition-metal guests' own nuclei, the method missed its check against 28 measured couplings: HSE06's median error in a coupling's size was 39%, with 8 within 30%. DD-PBE0's was 39%, r²SCAN's 51% and PBEsol's 48%. Even the 16 d³ and d⁵ ions of V to Fe, which have little orbital moment, were all too small in size in HSE06, by 30 to 57%. The 5 d⁷ and d⁸ ions of Co, Ni and Cu, whose orbital term is left out, were all too large, by 15 to 216%. For nuclei other than transition-metal guests' own, the method passed its check against 73 measured couplings of 45 centres: HSE06's median error in a coupling's size was 7%, with 65 within 30%. DD-PBE0's was 7%, r²SCAN's 10% and PBEsol's 19%. HSE06's median error in 16 measured quadrupole couplings' sizes was 8%, and 58 of 71 centres had the point group of their source's model. Signs weren't checked, and many of the measured values were read from abstracts or from others' tables. Another 8 measured centres have no finished calculation.", "known_error": "In tests in HSE06 on a few centres, the largest coupling of the atom with the most spin changed by up to 7% in a cell twice as large (5 centres, in SiC, AlN, Si₃N₄ and HfO₂), by up to 3% with a higher cutoff and finer grids (9 centres), and by under 1% when relaxed further (10). In the first two of those tests, weaker couplings changed by up to 11% and 6%. All of those were at the Γ point. For five more centres in smaller cells of InGaZnO₄, In₂O₃ and ZnO, three of them at a mean-value point, the higher cutoff and finer grids changed none by over 4%. In narrower gaps the spin reaches further, and the errors are larger: for Se⁺ in Si, in PBEsol, 512 sites on a mesh changed the nearest Si's coupling by about 20%, and a weaker one by over a factor of two. Each PAW file was tested on a few small radicals or free ions, against all-electron X2C in PySCF in the same functional, with the coupling's operator by our own code. Each isotope below has VASP's error in a for the worst test with s-like spin, and for the worst with pure p or d spin, whose a comes from polarisation alone, where there was such a test. Those errors are percentages of the all-electron HSE06 value, and a positive one lies on the side away from zero. With p or d spin, much of r²SCAN's and PBEsol's difference from HSE06 in a is this error in the core's treatment, so b and the atoms' spins compare the functionals more fairly. The field gradients weren't tested in that way. Quadrupole couplings of B, Zn, Ga, Ge and In may be somewhat off. Searching 47 defects again, with three times the random moves, found a state that was over 0.1 eV lower at 5 of their 154 stable charges (3%), all in oxides.", "definitions": "Couplings are for H = S·A·I, with the state's whole spin S, and include the sign of the isotope's magnetic moment. The isotropic part a is the contact term. The axial part b is half of the dipolar principal value of largest size, so an axial tensor has a + 2b along its axis and a − b across it. At g = 2, 28.0 MHz splits a line by 1 mT. Vzz is the electric field gradient's principal value of largest size, and η is |Vxx − Vyy|/|Vzz|. In the methods other than HSE06, b and Vzz are from the principal values whose axes lie nearest to HSE06's. An atom's spin is the net spin, in electrons, of all the space that is nearer to it than to any other atom, so a vacancy's is shared among its neighbours. The parts by angular momentum are those within its PAW sphere, which misses much of a diffuse orbital and can take in some of a neighbour's. Places are in Å from the defect's middle. They and the axes are in the Cartesian frame of the primitive cell below. A small v is a vacancy.", "notes": ["For Cr in r²SCAN we replaced the core term by that atom's d spin times the ratio of the two in the other methods. ", "Spin lies in the d shell of Cr. Except in high-spin d⁵ and octahedral d³, the missing orbital term can change its couplings by up to a factor of three, or even their sign."], "structure_in_HSE06": {"in_words": "One Cr lies on a 6-fold site of Mg, with 6 O at 1.92 to 1.99 Å.", "atoms_as_element_x_y_z_spin": ["Cr 0.00 0.00 0.00 1.98", "O 1.92 0.00 0.00 -0.01", "O -1.92 0.00 0.00 -0.01", "O 0.00 1.92 0.00 -0.01", "O 0.00 -1.92 0.00 -0.01", "O 0.00 0.00 -1.98 0.03", "O 0.00 0.00 1.99 0.03"]}, "spin_on_all_atoms_by_element": {"HSE06": {"Cr": 1.98, "Mg": 0.01, "O": 0.01}, "DD-PBE0": {"Cr": 2.0, "Mg": 0.01, "O": 0.0}, "r²SCAN": {"Cr": 1.96, "Mg": 0.01, "O": 0.03}, "PBEsol": {"Cr": 1.9, "Mg": 0.02, "O": 0.08}}, "isotopes": {"⁵³Cr": {"I": "3/2", "γ/2π_MHz/T": -2.411, "Q_barn": -0.15, "natural_abundance_percent": 9.501, "tests_on_radicals": {"with pure d spin": {"all_electron_a_in_HSE06_MHz": 62.9, "VASP's_error_percent": {"HSE06": 1, "r²SCAN": 27, "PBEsol": 7}}}}, "¹⁷O": {"I": "5/2", "γ/2π_MHz/T": -5.774, "Q_barn": -0.0256, "natural_abundance_percent": 0.038, "tests_on_radicals": {"with s-like spin": {"all_electron_a_in_HSE06_MHz": -275, "VASP's_error_percent": {"HSE06": 3, "r²SCAN": 15, "PBEsol": 6}}, "with pure p spin": {"all_electron_a_in_HSE06_MHz": -58.8, "VASP's_error_percent": {"HSE06": 5, "r²SCAN": 69, "PBEsol": 19}}, "VASP's_error_in_b_in_HSE06_percent": 2}}, "²⁵Mg": {"I": "5/2", "γ/2π_MHz/T": -2.608, "Q_barn": 0.199, "natural_abundance_percent": 10.0, "tests_on_radicals": {"with s-like spin": {"all_electron_a_in_HSE06_MHz": -177, "VASP's_error_percent": {"HSE06": 0, "r²SCAN": -6, "PBEsol": 0}}, "VASP's_error_in_b_in_HSE06_percent": 1}}}, "about_the_shells": "No symmetry was imposed on the runs. The approximate point group has those of the crystal's operations that keep the nearby atoms within 0.07 Å (0.2 Å in a flexible network, if its bonds match), and the main spins and their couplings within 15%, in HSE06 or on a mesh if one was run. Spins and tensors are averaged over it, since the supercell and its k-point often have less symmetry than the defect. Where they split like nuclei by more than that, the group found is too low. A shell is the nuclei of one element that lie about as far from the defect's middle and whose principal values match within about 5% of the largest, by symmetry or by chance. Its values are their mean, and its place, neighbours and axis are those of one of them. Only the defect's own atoms, those with the most spin and the most strongly coupled are given, and none that lies nearly as close to the defect's image in the next cell. The values are for one frozen structure, whose spin can be gathered on fewer atoms than ESR finds. A real centre that hops or tunnels between like distortions shows their average, and one on another of the host's sites may differ.", "approximate_point_group": "C2h", "shells": [{"nucleus": "⁵³Cr", "count": 1, "role": "the defect's own and the one with the most spin in HSE06", "place_Å": "0.00 0.00 0.00", "neighbours": "6 O at 1.92 to 1.99 Å", "spin_on_each_atom": {"HSE06": 1.981, "DD-PBE0": 1.996, "r²SCAN": 1.959, "PBEsol": 1.896}, "spin_in_its_sphere_in_HSE06": {"s": 0.016, "p": 0.023, "d": 1.96}, "isotropic_a_MHz": {"HSE06": 28.7, "DD-PBE0": 29.4, "r²SCAN": 24.9, "PBEsol": 27.7}, "core's_part_of_a_in_HSE06_MHz": 57.0, "axial_b_MHz": {"HSE06": -13.5, "DD-PBE0": -14.0, "r²SCAN": -12.3, "PBEsol": -12.4}, "principal_values_in_HSE06_MHz": [42.4, 42.1, 1.6], "axis_of_b_in_HSE06": "0.00 0.12 0.99", "quadrupole_coupling_eQVzz/h_MHz": {"HSE06": 33.5, "DD-PBE0": 35.1, "r²SCAN": 29.7, "PBEsol": 28.2}, "η_in_HSE06": 0.02}, {"nucleus": "¹⁷O", "count": 4, "place_Å": "1.92 0.00 0.00", "from_the_nearest_atom_with_the_most_spin_Å": 1.92, "neighbours": "1 Cr at 1.92 Å and 5 Mg at 2.14 to 2.35 Å", "spin_on_each_atom": {"HSE06": -0.008, "DD-PBE0": -0.011, "r²SCAN": -0.008, "PBEsol": 0.004}, "spin_in_its_sphere_in_HSE06": {"s": -0.001, "p": -0.017}, "isotropic_a_MHz": {"HSE06": 0.84, "DD-PBE0": 1.04, "r²SCAN": 0.0, "PBEsol": 0.84}, "core's_part_of_a_in_HSE06_MHz": -1.16, "axial_b_MHz": {"HSE06": -3.87, "DD-PBE0": -3.83, "r²SCAN": -3.95, "PBEsol": -3.93}, "principal_values_in_HSE06_MHz": [-6.9, 4.81, 4.6], "axis_of_b_in_HSE06": "0.00 0.16 0.99", "quadrupole_coupling_eQVzz/h_MHz": {"HSE06": -2.79, "DD-PBE0": -2.93, "r²SCAN": -2.57, "PBEsol": -2.28}, "η_in_HSE06": 0.68}, {"nucleus": "¹⁷O", "count": 2, "place_Å": "0.00 0.00 -1.98", "from_the_nearest_atom_with_the_most_spin_Å": 1.98, "neighbours": "1 Cr at 1.98 Å and 5 Mg at 2.12 to 2.27 Å", "spin_on_each_atom": {"HSE06": 0.028, "DD-PBE0": 0.025, "r²SCAN": 0.042, "PBEsol": 0.044}, "spin_in_its_sphere_in_HSE06": {"p": 0.014}, "isotropic_a_MHz": {"HSE06": 0.17, "DD-PBE0": 0.19, "r²SCAN": -2.48, "PBEsol": 0.64}, "core's_part_of_a_in_HSE06_MHz": 1.34, "axial_b_MHz": {"HSE06": 2.79, "DD-PBE0": 2.78, "r²SCAN": 2.09, "PBEsol": 2.88}, "principal_values_in_HSE06_MHz": [5.75, -2.72, -2.52], "axis_of_b_in_HSE06": "0.00 -0.03 1.00", "quadrupole_coupling_eQVzz/h_MHz": {"HSE06": -3.32, "DD-PBE0": -3.37, "r²SCAN": -3.16, "PBEsol": -3.02}, "η_in_HSE06": 0.0}, {"nucleus": "²⁵Mg", "count": 8, "place_Å": "0.00 -2.12 2.14", "from_the_nearest_atom_with_the_most_spin_Å": 3.01, "neighbours": "6 O at 2.06 to 2.14 Å", "spin_on_each_atom": {"HSE06": 0.002, "DD-PBE0": 0.002, "r²SCAN": 0.002, "PBEsol": 0.003}, "spin_in_its_sphere_in_HSE06": {"s": 0.001}, "isotropic_a_MHz": {"HSE06": -0.78, "DD-PBE0": -0.71, "r²SCAN": -0.89, "PBEsol": -1.18}, "axial_b_MHz": {"HSE06": -0.2, "DD-PBE0": -0.2, "r²SCAN": -0.21, "PBEsol": -0.22}, "principal_values_in_HSE06_MHz": [-1.19, -0.58, -0.57], "axis_of_b_in_HSE06": "0.00 0.71 -0.70", "quadrupole_coupling_eQVzz/h_MHz": {"HSE06": -1.81, "DD-PBE0": -1.83, "r²SCAN": -1.76, "PBEsol": -1.64}, "η_in_HSE06": 0.85}, {"nucleus": "¹⁷O", "count": 4, "place_Å": "-2.09 -2.09 -2.09", "from_the_nearest_atom_with_the_most_spin_Å": 3.62, "neighbours": "6 Mg at 2.09 to 2.12 Å", "spin_on_each_atom": {"HSE06": 0.0, "DD-PBE0": 0.0, "r²SCAN": -0.002, "PBEsol": -0.002}, "isotropic_a_MHz": {"HSE06": -0.23, "DD-PBE0": -0.19, "r²SCAN": -0.11, "PBEsol": -0.34}, "core's_part_of_a_in_HSE06_MHz": -0.04, "axial_b_MHz": {"HSE06": -0.21, "DD-PBE0": -0.21, "r²SCAN": -0.17, "PBEsol": -0.19}, "principal_values_in_HSE06_MHz": [-0.64, -0.12, 0.08], "axis_of_b_in_HSE06": "0.64 0.69 0.35", "quadrupole_coupling_eQVzz/h_MHz": {"HSE06": -0.09, "DD-PBE0": -0.08, "r²SCAN": -0.14, "PBEsol": -0.15}}], "agreement_between_methods": {"about": "Each is against HSE06. The overlap is 1 − Σ|s − s′|/Σ(|s| + |s′|) over all atoms, and is 1 where their spins are the same. The counts and the mean are over the shells above that have a principal value of 5 MHz or more in HSE06, and the mean is of the changes' sizes, in the principal value whose axis lies nearest to that of HSE06's largest.", "DD-PBE0": {"overlap_of_the_atoms'_spins": 0.99, "shells_with_the_same_sign_of_a": "3 of 3", "same_strongest_shell": true, "mean_change_in_the_largest_principal_value_percent": 2}, "r²SCAN": {"overlap_of_the_atoms'_spins": 0.98, "shells_with_the_same_sign_of_a": "1 of 3", "same_strongest_shell": true, "mean_change_in_the_largest_principal_value_percent": 32}, "PBEsol": {"overlap_of_the_atoms'_spins": 0.95, "shells_with_the_same_sign_of_a": "3 of 3", "same_strongest_shell": true, "mean_change_in_the_largest_principal_value_percent": 6}}, "host_crystal": {"space_group": "Fm-3m", "primitive_cell_Å": ["2.1019 -2.1019 0.0000", "-2.1019 0.0000 -2.1019", "2.1019 2.1019 0.0000"], "supercell_matrix": [[1, 4, 5], [-1, -2, 3], [3, -2, -1]], "nearest_image_Å": 12.6}, "run_times": ["a rough start in PBEsol or PBEsol+U, an HSE06 relaxation, and the couplings in HSE06 and then in the three other methods, in VASP (160 atoms): 11,258 s on 16 vCPUs (Intel Xeon)."]}